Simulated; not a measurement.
{"formula": "SnB2S4", "space_group": "P2_1/c", "property": "Mössbauer parameters", "of": {"nucleus": "119Sn"}, "method": {"name": "r²SCAN", "program": "dft", "known_error": "In our tests its isomer shifts missed 27 measured ones by 0.12 mm/s on average, and its splittings were typically a quarter off, and too large for tin(II)."}, "notes": ["The parameters are for atoms at rest. Velocities are for the γ ray of 23.87 keV. The splitting has the sign of eQVzz, for the excited level's tabulated quadrupole moment Q of −132 mb (Stone, IAEA, INDC(NDS)-0833, 2021).", "The isomer shift is against CaSnO₃ or SnO₂, from the density at the nucleus by a straight line that is fitted to the measured shifts of 27 sites. How well it ranks similar crystals hasn't been tested.", "Spin–orbit coupling is left out, which can move the gradients at and beside Sn. In our tests it moved some heavy elements' by next to nothing, and Bi's in Bi₂Se₃ by over half.", "The remaining notes are on the crystal's structure and ground state.", "The gap in r²SCAN is typically 20 to 30% too narrow, by our tests."], "structure": {"cell": {"a": 6.526, "b": 14.295, "c": 6.06, "beta": 111.56}, "sites": [["Sn", "4e", 0.2196, 0.1113, 0.2548], ["B", "4e", 0.2713, 0.7281, 0.8214], ["B", "4e", 0.4686, 0.5803, 0.5816], ["S", "4e", 0.0874, 0.7374, 0.0051], ["S", "4e", 0.2668, 0.0062, 0.8578], ["S", "4e", 0.3771, 0.6003, 0.8445], ["S", "4e", 0.4679, 0.1952, 0.0406]], "relaxed_in": "r²SCAN", "starting_structure": "a guess, made by putting other elements into another crystal's structure, and relaxing or resizing it with learned potentials"}, "values": {"sites": {"Sn": {"isomer_shift_mm_per_s": 3.88, "quadrupole_splitting_mm_per_s": -0.82, "Vzz_1e21_V_per_m2": 9.22, "asymmetry": 0.66, "Vzz_axis": "at 79° to its shortest bond (to S)"}}}, "ground_state": {"method": "r²SCAN", "program": "dft", "energy_above_hull_meV_per_atom": 19, "magnetic_order": "none"}, "notes_on_the_results": {"notes": ["By Löwdin's projections, Sn's valence shell holds 1.92 s and 1.54 p electrons, of which the p orbital along the axis of Vzz holds 0.46 electrons, and the two across it 0.54 each on average. These counts move charge from anions to cations, so they compare only between sites with like neighbours, and to about 0.03 electron. In our tests an imbalance of under 0.2 electron followed the gradient poorly. In a few test crystals an s electron was worth about +3.6 mm/s of shift, and a p electron −0.4."]}, "run_times": {"this_property": ["r²SCAN single point with electric field gradients (28 atoms, 80 k-points): 11 s on 16 vCPUs (AMD EPYC).", "r²SCAN single point (28 atoms, 80 k-points): 11 s on 16 vCPUs (AMD EPYC).", "Together these used 5.9 vCPU-minutes."]}}